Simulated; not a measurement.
{"formula": "Hf3GeC2", "space_group": "P6_3/mmc", "property": "electric field gradients and quadrupole couplings", "method": {"name": "r²SCAN", "program": "dft", "known_error": "In our tests on 74 crystals, 83 quadrupole couplings of various elements lay typically 10% from the measured ones, and within 25% four times in five, though small ones can be far off."}, "notes": ["The gradients are for atoms at rest. Vzz is the tensor's principal value of largest size. A coupling is the size of eQVzz/h, for the isotope's tabulated quadrupole moment Q (Stone, IAEA, INDC(NDS)-0833, 2021). A site's number counts its element's sites in the structure's order.", "Spin–orbit coupling is left out, which can move the gradients at and beside Hf. In our tests it moved some heavy elements' by next to nothing, and Bi's in Bi₂Se₃ by over half."], "caution": "Some of these results are doubtful; see the notes after them.", "values": {"sites": {"Hf1": {"Vzz_1e21_V_per_m2": -1.5, "asymmetry": 0.0, "isotope": "177Hf", "quadrupole_coupling_size_MHz": 122, "highest_NQR_line_MHz": 26.2}, "Hf2": {"Vzz_1e21_V_per_m2": 5.78, "asymmetry": 0.0, "isotope": "177Hf", "quadrupole_coupling_size_MHz": 471, "highest_NQR_line_MHz": 101}, "Ge": {"Vzz_1e21_V_per_m2": -19.9, "asymmetry": 0.0, "Vzz_axis": "along c", "isotope": "73Ge", "quadrupole_coupling_size_MHz": 94.4, "highest_NQR_line_MHz": 15.7}, "C": {"Vzz_1e21_V_per_m2": 0.33, "asymmetry": 0.0}}}, "structure": {"cell": {"a": 3.307, "c": 18.679}, "sites": [["Hf", "2a", 0, 0, 0], ["Hf", "4f", "1/3", "2/3", 0.1366], ["Ge", "2b", 0, 0, 0.25], ["C", "4f", "1/3", "2/3", 0.5736]], "relaxed_in": "r²SCAN", "starting_structure": "a calculated one, made by putting other elements into a structure from the Materials Project or the Crystallography Open Database and relaxing it with the learned potential PET-OMat"}, "ground_state": {"method": "r²SCAN", "program": "dft", "energy_above_hull_meV_per_atom": 0, "magnetic_order": "none"}, "notes_on_the_results": {"notes": ["By Löwdin's projections, Ge's p orbital along the axis of Vzz holds 1.22 electrons, and the two across it 0.85 each on average. These counts move charge from anions to cations, so they compare only between sites with like neighbours, and to about 0.03 electron. In our tests such counts followed large changes of a gradient, but not always those of about 10%.", "At Hf1, Hf2 and C, a coarser mesh of k-points may change the gradient by up to a quarter, or by 0.04 × 10²¹ V/m² where it is small."]}, "run_times": {"this_property": ["r²SCAN single point with electric field gradients (12 atoms, 1,444 k-points): 18 s on 16 vCPUs (AMD EPYC).", "r²SCAN single point with electric field gradients (12 atoms, 675 k-points): 25 s on 4 vCPUs (AMD EPYC).", "r²SCAN single point (12 atoms, 675 k-points): 33 s on 4 vCPUs (AMD EPYC).", "Together these used 8.7 vCPU-minutes."]}}